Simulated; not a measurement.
{"formula": "Tl2InPaS4", "space_group": "P2/m", "property": "relaxed structure and formation energy", "method": {"name": "r²SCAN+rVV10", "program": "dft", "known_error": "On compounds of Pa to Cm in our tests, with or without rVV10, it missed over 50 measured formation enthalpies by 0.07 to 0.08 eV per atom and 147 volumes by 2.2% on average. Its competing phases and elements may have used any of our builds. Put on one zero, their energies agreed within 0.13 meV per atom in nine of ten, but about one magnetic run in fifty ended in another state."}, "notes": ["The values with spin–orbit coupling rest on a further run, with no atom moved. All the others leave it out. With Pa to Cm we haven't tested the coupling's effect on the formation energy against measurement, and it can differ much between functionals and between programs. The states at the Fermi level that it has with the coupling are averaged over about 0.1 eV.", "The hull is built from a list of measured and predicted phases of these elements, in the same method. Most of those were relaxed by a learned potential and then loosely by DFT, which in a few left the potential's cell as it was.", "In our tests the cohesive energies of Th to Cm missed by up to 1 eV per atom.", "Without spin–orbit coupling, which lowers free atoms of Tl, Pb, Bi and Po, the cohesive energy is too high.", "A label such as Tl1 counts that element's sites, in the structure's order.", "The formation energy is relative to hcp Tl, fcc In, tetragonal Pa and orthorhombic S₈.", "Our list of phases has no other structure of this formula, so none was compared.", "Few compounds of Pa have been made, so a missing competing phase is likelier than usual.", "Protactinium has no stable isotope, so this crystal is radioactive."], "caution": "Some of these results are doubtful; see the notes after them.", "structure": {"cell": {"a": 7.512, "b": 4.089, "c": 7.522, "beta": 107.66}, "sites": [["Tl", "1a", 0, 0, 0], ["Tl", "1e", 0.5, 0.5, 0], ["In", "1f", 0, 0.5, 0.5], ["Pa", "1g", 0.5, 0, 0.5], ["S", "2m", 0.28, 0, 0.7016], ["S", "2n", 0.2915, 0.5, 0.3]], "relaxed_in": "r²SCAN+rVV10", "before_relaxation": {"source": "a calculated one from the Alexandria database", "space_group": "P2/m", "cell": {"a": 7.628, "b": 4.148, "c": 7.642, "beta": 108.11}, "sites": [["Tl", "1a", 0, 0, 0], ["Tl", "1e", 0.5, 0.5, 0], ["In", "1f", 0, 0.5, 0.5], ["Pa", "1g", 0.5, 0, 0.5], ["S", "2m", 0.2855, 0, 0.6999], ["S", "2n", 0.2962, 0.5, 0.3026]]}}, "values": {"formation_energy_eV_per_atom": -1.004, "energy_above_hull_meV_per_atom": 81, "cohesive_energy_eV_per_atom": 4.32, "band_gap_eV": 0.09, "gap_is_direct": false, "least_direct_gap_eV": 0.42, "density_g_per_cm3": 6.66, "volume_Å3_per_atom": 27.52, "magnetic_order": "none", "kind_of_order_is_decided_in_this_method": false, "formation_energy_with_spin_orbit_eV_per_atom": -0.972, "band_gap_with_spin_orbit_eV": 0.0, "states_at_fermi_level_with_spin_orbit_per_eV_per_atom": 0.23, "dimensions_of_bonding": 3, "is_polar": false, "nearest_neighbours_Å": {"Pa–S": 2.56, "In–S": 2.99, "Tl–S": 3.11}, "neighbours": {"Tl1": "6 S (4 at 3.33 and 2 at 3.51 Å) [TlS₆ octahedron, angles 76 to 104°]", "Tl2": "6 S at 3.11 Å [TlS₆ octahedron, angles 76 to 104°]", "In": "6 S (4 at 2.99 and 2 at 3.01 Å) [InS₆ octahedron, angles 75 to 105°]", "Pa": "6 S (2 at 2.56 and 4 at 2.73 Å) [PaS₆ octahedron, angles 83 to 97°]", "S1": "1 Pa at 2.56 Å, 2 In at 2.99 Å and 3 Tl (2 at 3.11 and 1 at 3.51 Å)", "S2": "2 Pa at 2.73 Å (97° apart), 1 In at 3.01 Å and 3 Tl (1 at 3.11 and 2 at 3.33 Å)"}, "lowest_mixture_of_other_formulas": [{"formula": "TlInS2", "space_group": "P6_3/mmc", "share_of_atoms": 0.346, "formation_energy_eV_per_atom": -0.714, "structure_is_from": "the Materials Project"}, {"formula": "Tl4PaS4", "space_group": "C2/m", "share_of_atoms": 0.346, "formation_energy_eV_per_atom": -0.97, "structure_is_by_analogy": true}, {"formula": "PaS2", "space_group": "P-62m", "share_of_atoms": 0.26, "formation_energy_eV_per_atom": -1.935, "structure_is_by_analogy": true}, {"formula": "TlIn4", "space_group": "C2/m", "share_of_atoms": 0.048, "formation_energy_eV_per_atom": -0.008, "structure_is_by_analogy": true}], "energy_above_that_mixture_meV_per_atom": 81}, "notes_on_the_results": {"notes": ["DFT reaches this structure both by itself and after a learned potential has taken the relaxation's first steps. No distortion of lower symmetry was looked for, except any that an order of spins or orbitals brings, so the crystal may be unstable against one.", "With a gap as narrow as this crystal's, r²SCAN+rVV10 can put the wrong valley lowest, as it does in Ge.", "Through its 6 S, Tl1 shares edges with 6 Tl, 4 In and 2 Pa, and corners with 6 Pa. Through its 6 S, Tl2 shares edges with 6 Tl, 2 In and 4 Pa, and corners with 6 In. Through its 6 S, In shares edges with 6 Tl, 2 In and 4 Pa, and corners with 6 Tl. Through its 6 S, Pa shares edges with 6 Tl, 4 In and 2 Pa, and corners with 6 Tl.", "A rougher run with a net moment of 1 μB held in the primitive cell lay 12.9 meV per atom lower, so a state with moments probably lies lower. In the run that had moments, the largest on an atom was 0.60 μB.", "This is the lowest state found from 18 collinear starts. With the two compared states relaxed and with the full k-points, this state lies 31 meV per Pa below parallel spins.", "The band gap is indirect, from the zone-boundary point k = (0.5, 0, −0.5) to a point near k = (0.48, 0.41, −0.48). The least direct gap lies at the zone-boundary point k = (0, 0.5, 0). Here k is in the reciprocal axes of the conventional cell.", "With spin–orbit coupling it has no gap, as the valence and conduction bands overlap by at least 0.05 eV.", "In r²SCAN+rVV10, a gap as narrow as this crystal's is often half the real one, or less."]}, "run_times": {"relaxation_and_ground_state": ["The learned potential PET-MAD, first guess at the structure, which DFT may not use (8 atoms): 12 s on 4 vCPUs (Intel Xeon).", "r²SCAN+rVV10 single point, 6 runs (8 atoms): from 7 s (54 k-points) to 18 s (48 k-points, spin-polarised) on 4 vCPUs (Intel Xeon), summing to 80 s.", "r²SCAN+rVV10 single point, 31 runs: from 4 s (8 atoms, 256 k-points) to 42 s (32 atoms, 45 k-points, spin-polarised, light settings) on 16 vCPUs, summing to 5.6 min.", "r²SCAN+rVV10 relaxation, 9 runs: from 7 s (8 atoms, 480 k-points, 2 steps) to 2.5 min (32 atoms, 60 k-points, spin-polarised, 7 steps) on 16 vCPUs, summing to 8.3 min.", "r²SCAN+rVV10 relaxation (8 atoms, 48 k-points, 6 steps): 18 s on 4 vCPUs (Intel Xeon).", "r²SCAN+rVV10 single point with band energies (8 atoms, 96 k-points, bands at 182 k-points): 11 s on 16 vCPUs (Intel Xeon).", "r²SCAN+rVV10 single point with band energies, 2 runs (8 atoms, 96 k-points): 12 s (bands at 15 k-points) and 20 s (bands at 52 k-points) on 4 vCPUs (Intel Xeon).", "r²SCAN+rVV10+SOC single point with band energies (8 atoms, 54 k-points, bands at 14 k-points): 4 s on 16 vCPUs (AMD EPYC).", "r²SCAN+rVV10+SOC single point with density of states (8 atoms, 80 k-points, 640-point k-mesh for the density of states): 2.0 min on 16 vCPUs (Intel Xeon).", "Together these used 4.5 vCPU-hours."]}}